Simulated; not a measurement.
{"material": "amorphous SiO₂/largely crystalline HfO₂ with an oxide layer of 75% Sn and 25% La", "family": "dipole layers between amorphous silica and largely crystalline hafnia", "design": {"dopant": "Sn", "codopant": "La", "share": 25}, "added_cations_1e14_per_cm2": {"La": 1.81, "Sn": 5.44}, "method": "Learned potentials made this structure. NEP89 quenched the two films, and PET-MAD relaxed them, and then, with every mass set to 25 u, melted the middle of the stack at 5000 K, held it at 3200 K for 4.5 ps, cooled it to 1400 K in 9 ps and then to 100 K, and relaxed it. r²SCAN at 500 eV (PAW, Γ point, dipole correction) then relaxed it for up to 12 steps, towards 0.12 eV/Å. Atoms tagged 0 stayed where the potentials put them, and those tagged 2 moved as one body. The undoped stacks' and crystalline oxides' values were calculated beforehand in the DFT code, with the same PAW files. A threshold shift is the vacuum step of a blank, which is the same stack with a layer of HfO₂, less this stack's.", "check_against_measurements": "This method missed its check: for six elements, differences between mean shifts were 0.32 V off, where 0.25 was allowed and predicting no change gives 0.44. That supports a large change's direction, and not its size. The other quantities are unchecked. No measured shift was compared for Sn.", "limits": "There is no silicon channel, gate metal or fixed charge, and the layer was put at the interface by hand. The potentials have no explicit long-range electrostatics. PET-MAD's energies favour large dipoles more than r²SCAN's do, so it probably exaggerates differences between layers. The slab's free faces can set its gap. The melt's height is fixed by an assumed volume for each oxide, which the added thickness mostly repeats.", "note": "This is one small glass. Its step scatters from glass to glass by 0.6 to 1.2 V, depending on the layer, so only the mean of many is a prediction. A state's shares are as the DFT code divides it among the atoms, and another division would give other shares.", "zero_of_the_shifts": "The blank only adds HfO₂ to HfO₂, which should shift nothing, yet its vacuum step lies 0.26 ± 0.05 V from that of the stack with no layer, for an unknown cause. So the zero of these shifts is unsure by about that much, and those from the blank were mostly more negative than the measured ones. This layer's mean shift is negative from the blank and positive from the stack with no layer, so the calculation doesn't show which way it moves a threshold.", "threshold_shift_of_all_cells_V": {"mean": -0.218, "standard_error": 0.074, "cells": 124, "mean_from_the_stack_with_no_layer": 0.048}, "r2SCAN": {"vacuum_step_hafnia_less_silica_eV": -1.313, "slab_gap_eV": 3.361, "highest_filled_state_shares": {"O": 0.95, "Si": 0.01, "Hf": 0.03, "Sn": 0.0, "La": 0.0}, "lowest_empty_state_shares": {"O": 0.58, "Si": 0.02, "Hf": 0.07, "Sn": 0.3, "La": 0.02}, "threshold_shift_V": 0.168, "largest_force_left_eV_per_angstrom": 0.087, "dopants": {"La": {"effective_coordination_number": 5.96, "oxygen_bond_angstrom": 2.514, "share_of_its_oxygens_on_Si": 0.33, "share_of_its_oxygens_on_Hf": 0.67}, "Sn": {"effective_coordination_number": 4.98, "oxygen_bond_angstrom": 2.026, "share_of_its_oxygens_on_Si": 0.39, "share_of_its_oxygens_on_Hf": 0.64}}, "Si_O_Si_bridges": 41, "oxygens_on_one_Si": 14, "O_O_bonds": 0}, "structure_from_the_learned_potentials": {"cell_angstrom": [10.5, 10.5, 29.0], "elements": "O O O O O O O O O Si O O Si Si O Si Si Si O O O O O O O Si O O O O O Si O O O O O O O O O O Si Si Si O Si O O O Si O O O Si Si O O Si Si Si O Si O Si Si O O Si O Si Si O Hf O O Hf Hf Hf O O Hf Hf O O O O Hf O O O O Hf Hf Hf Hf Hf O O O O Hf Hf O O O Hf O Hf O O O Hf Hf O O Hf O O Hf O Hf O O O Hf Hf O O O O O O Hf O O O O O O O O O O Sn O O O O O Sn La Sn La Sn O Sn O O O O O O O Sn O O", "tags": "01101110110101000101001000100111001000011100110111111101000100000100111121112212122111121122111111222112222212221121222222121221111122122212111111111111111111111111111", "positions_angstrom": [[2.528, 2.356, 7.613], [3.198, 6.54, 12.595], [10.084, 0.283, 10.341], [9.384, 2.866, 5.34], [3.641, 4.027, 11.484], [1.362, 4.742, 12.732], [6.894, 4.732, 15.991], [5.701, 1.542, 7.998], [5.288, 1.917, 10.49], [2.94, 7.056, 9.498], [9.777, 0.232, 5.609], [2.183, 5.834, 10.306], [1.121, 2.605, 8.387], [0.122, 1.645, 11.06], [4.651, 5.591, 5.07], [5.046, 5.304, 8.224], [5.757, 1.38, 6.385], [8.865, 10.371, 9.402], [10.267, 6.33, 7.425], [7.712, 5.33, 11.771], [6.161, 8.542, 7.727], [0.676, 4.146, 8.23], [0.952, 1.272, 12.394], [8.3, 8.687, 6.058], [2.06, 7.514, 8.21], [2.782, 2.344, 5.994], [7.466, 7.746, 13.747], [6.246, 7.569, 5.284], [6.214, 5.723, 7.192], [5.996, 3.609, 12.247], [3.153, 8.239, 10.597], [3.378, 8.145, 12.218], [2.756, 3.814, 5.306], [6.211, 10.37, 5.911], [7.718, 1.042, 9.385], [10.495, 1.789, 7.545], [9.468, 9.701, 8.064], [2.093, 6.323, 5.901], [4.251, 1.66, 5.772], [8.02, 9.114, 9.952], [1.169, 2.249, 9.95], [6.892, 7.038, 9.91], [6.706, 8.83, 6.23], [8.045, 3.649, 5.926], [5.938, 8.473, 13.898], [10.331, 7.971, 16.645], [3.29, 5.213, 5.888], [9.392, 7.222, 11.189], [9.378, 2.647, 11.288], [4.433, 6.639, 9.0], [5.092, 3.504, 10.885], [5.437, 4.292, 9.462], [5.659, 9.876, 9.771], [2.364, 9.187, 12.933], [1.117, 7.121, 6.939], [0.788, 7.381, 15.437], [1.428, 1.684, 5.345], [7.371, 4.934, 5.098], [9.78, 4.975, 8.191], [2.58, 5.255, 11.786], [6.162, 5.963, 5.587], [6.855, 2.518, 5.95], [9.676, 9.382, 6.493], [8.59, 4.231, 7.366], [10.389, 1.69, 5.913], [6.602, 8.569, 9.329], [3.717, 4.89, 7.419], [0.492, 8.458, 6.248], [8.206, 6.253, 10.581], [9.052, 5.356, 9.55], [6.068, 0.941, 9.45], [0.476, 4.503, 14.11], [3.567, 9.086, 23.93], [3.395, 3.648, 17.708], [0.076, 0.018, 20.26], [9.775, 0.718, 15.073], [1.818, 2.686, 23.5], [1.819, 7.934, 23.497], [10.405, 3.985, 18.618], [7.07, 6.645, 23.866], [3.311, 2.703, 19.539], [3.567, 5.27, 22.399], [5.318, 7.934, 23.498], [9.568, 0.58, 17.93], [3.652, 5.531, 20.339], [8.337, 3.119, 19.257], [8.864, 5.493, 18.1], [0.072, 0.021, 22.399], [1.835, 10.3, 18.206], [0.39, 7.756, 19.435], [0.066, 3.836, 23.923], [5.317, 9.401, 22.11], [1.797, 1.268, 19.737], [5.099, 1.659, 19.784], [7.41, 3.507, 17.488], [0.847, 10.306, 13.688], [7.725, 0.569, 15.115], [4.023, 5.1, 16.461], [0.069, 6.647, 23.866], [3.57, 1.396, 23.872], [1.819, 4.15, 22.108], [6.223, 9.363, 18.086], [5.267, 6.717, 19.704], [8.821, 9.405, 22.106], [1.821, 1.423, 21.918], [8.822, 6.676, 21.912], [8.818, 2.684, 23.493], [0.069, 9.088, 23.924], [8.941, 1.32, 19.786], [7.066, 3.834, 23.919], [5.315, 1.422, 21.912], [7.07, 1.395, 23.863], [8.876, 6.69, 19.734], [1.93, 6.419, 19.658], [5.318, 6.673, 21.914], [0.457, 5.827, 15.125], [5.317, 2.684, 23.493], [8.818, 4.153, 22.105], [8.824, 1.425, 21.91], [0.068, 5.27, 22.398], [1.821, 6.672, 21.915], [7.069, 0.018, 22.397], [8.417, 8.384, 18.73], [3.568, 3.837, 23.926], [5.441, 7.401, 15.028], [7.068, 5.27, 22.398], [3.568, 0.019, 22.403], [0.004, 5.391, 20.238], [3.568, 0.358, 20.351], [5.007, 0.535, 18.159], [7.059, 5.845, 20.194], [9.5, 3.218, 16.931], [1.821, 9.398, 22.106], [8.82, 7.937, 23.494], [5.96, 7.176, 17.691], [3.568, 6.645, 23.87], [0.069, 1.395, 23.87], [5.316, 4.151, 22.103], [1.717, 4.952, 18.293], [7.069, 9.086, 23.923], [7.021, 0.582, 19.978], [1.784, 0.42, 15.481], [3.815, 2.196, 16.341], [4.481, 9.159, 16.752], [3.313, 0.254, 16.853], [2.334, 7.663, 15.696], [6.92, 1.916, 16.391], [7.402, 2.246, 13.899], [0.192, 2.572, 19.996], [1.492, 2.473, 17.772], [0.374, 1.919, 16.18], [7.854, 6.946, 16.257], [8.116, 3.521, 12.503], [5.484, 3.39, 14.789], [9.094, 8.244, 12.766], [9.378, 10.115, 12.938], [10.364, 9.276, 18.28], [5.518, 3.33, 18.433], [0.165, 8.196, 14.115], [7.477, 9.478, 16.47], [9.419, 4.326, 13.771], [1.141, 3.282, 14.933], [4.941, 8.431, 12.619], [5.663, 8.575, 19.811], [4.084, 7.138, 16.547], [6.264, 10.038, 14.165], [3.396, 7.203, 18.51]]}, "structure_after_r2SCAN": {"cell_angstrom": [10.5, 10.5, 29.0], "elements": "O O O O O O O O O Si O O Si Si O Si Si Si O O O O O O O Si O O O O O Si O O O O O O O O O O Si Si Si O Si O O O Si O O O Si Si O O Si Si Si O Si O Si Si O O Si O Si Si O Hf O O Hf Hf Hf O O Hf Hf O O O O Hf O O O O Hf Hf Hf Hf Hf O O O O Hf Hf O O O Hf O Hf O O O Hf Hf O O Hf O O Hf O Hf O O O Hf Hf O O O O O O Hf O O O O O O O O O O Sn O O O O O Sn La Sn La Sn O Sn O O O O O O O Sn O O", "tags": "01101110110101000101001000100111001000011100110111111101000100000100111121112212122111121122111111222112222212221121222222121221111122122212111111111111111111111111111", "positions_angstrom": [[2.528, 2.356, 7.613], [3.291, 6.608, 12.506], [10.091, 0.258, 10.366], [9.384, 2.866, 5.34], [3.749, 4.07, 11.486], [1.449, 4.798, 12.63], [7.139, 4.758, 15.707], [5.701, 1.542, 7.998], [5.322, 1.931, 10.499], [2.974, 7.073, 9.46], [9.777, 0.232, 5.609], [2.257, 5.828, 10.246], [1.121, 2.605, 8.387], [0.185, 1.645, 11.013], [4.651, 5.591, 5.07], [5.046, 5.304, 8.224], [5.757, 1.38, 6.385], [8.873, 10.393, 9.394], [10.267, 6.33, 7.425], [7.956, 5.477, 11.86], [6.161, 8.542, 7.727], [0.676, 4.146, 8.23], [1.025, 1.291, 12.334], [8.3, 8.687, 6.058], [2.06, 7.514, 8.21], [2.782, 2.344, 5.994], [7.644, 7.786, 13.437], [6.246, 7.569, 5.284], [6.214, 5.723, 7.192], [6.165, 3.737, 12.098], [3.164, 8.289, 10.512], [3.515, 8.205, 12.106], [2.756, 3.814, 5.306], [6.211, 10.37, 5.911], [7.735, 1.062, 9.36], [10.495, 1.789, 7.545], [9.468, 9.701, 8.064], [2.093, 6.323, 5.901], [4.251, 1.66, 5.772], [8.018, 9.162, 9.996], [1.256, 2.189, 9.916], [6.947, 7.061, 9.915], [6.706, 8.83, 6.23], [8.045, 3.649, 5.926], [6.126, 8.489, 13.628], [10.601, 8.17, 16.336], [3.29, 5.213, 5.888], [9.561, 7.307, 10.964], [9.485, 2.702, 11.138], [4.475, 6.656, 8.989], [5.168, 3.531, 10.84], [5.484, 4.284, 9.412], [5.671, 9.89, 9.759], [2.607, 9.302, 12.861], [1.117, 7.121, 6.939], [0.991, 7.462, 15.155], [1.428, 1.684, 5.345], [7.371, 4.934, 5.098], [9.78, 4.975, 8.191], [2.682, 5.305, 11.728], [6.162, 5.963, 5.587], [6.855, 2.518, 5.95], [9.676, 9.382, 6.493], [8.59, 4.231, 7.366], [10.389, 1.69, 5.913], [6.612, 8.584, 9.332], [3.717, 4.89, 7.419], [0.492, 8.458, 6.248], [8.299, 6.315, 10.554], [9.035, 5.315, 9.546], [6.082, 0.954, 9.446], [0.626, 4.535, 14.025], [3.862, 9.183, 23.63], [3.654, 3.722, 17.47], [0.363, 0.105, 19.964], [10.046, 0.815, 14.908], [2.113, 2.782, 23.199], [2.114, 8.031, 23.197], [10.662, 4.109, 18.375], [7.365, 6.742, 23.566], [3.614, 2.793, 19.299], [3.862, 5.367, 22.099], [5.613, 8.03, 23.198], [9.924, 0.727, 17.647], [3.952, 5.618, 20.032], [8.596, 3.208, 18.972], [9.173, 5.645, 17.816], [0.366, 0.118, 22.098], [2.135, 10.376, 17.947], [0.692, 7.849, 19.117], [0.361, 3.933, 23.623], [5.612, 9.498, 21.81], [2.09, 1.374, 19.457], [5.393, 1.722, 19.484], [7.685, 3.512, 17.166], [1.035, 10.338, 13.622], [7.995, 0.539, 14.742], [4.282, 5.152, 16.191], [0.364, 6.744, 23.566], [3.864, 1.493, 23.572], [2.114, 4.247, 21.808], [6.553, 9.425, 17.794], [5.574, 6.794, 19.401], [9.115, 9.502, 21.806], [2.115, 1.52, 21.618], [9.116, 6.772, 21.611], [9.113, 2.78, 23.192], [0.364, 9.185, 23.623], [9.224, 1.43, 19.506], [7.36, 3.931, 23.619], [5.61, 1.519, 21.612], [7.364, 1.492, 23.562], [9.168, 6.824, 19.439], [2.224, 6.511, 19.368], [5.613, 6.77, 21.614], [0.514, 5.926, 14.945], [5.611, 2.781, 23.193], [9.112, 4.25, 21.804], [9.119, 1.522, 21.61], [0.362, 5.366, 22.097], [2.116, 6.769, 21.614], [7.363, 0.115, 22.097], [8.718, 8.558, 18.492], [3.863, 3.934, 23.625], [5.661, 7.396, 14.746], [7.362, 5.367, 22.097], [3.863, 0.116, 22.103], [0.286, 5.514, 19.956], [3.859, 0.439, 20.049], [5.316, 0.588, 17.858], [7.361, 5.942, 19.9], [9.78, 3.345, 16.686], [2.116, 9.495, 21.806], [9.114, 8.034, 23.194], [6.259, 7.234, 17.397], [3.863, 6.742, 23.569], [0.363, 1.492, 23.569], [5.611, 4.248, 21.803], [1.993, 5.027, 18.033], [7.364, 9.183, 23.622], [7.315, 0.661, 19.687], [2.049, 0.502, 15.278], [4.076, 2.254, 16.099], [4.75, 9.202, 16.453], [3.616, 0.308, 16.596], [2.556, 7.654, 15.376], [7.259, 1.917, 16.114], [7.538, 2.211, 13.604], [0.458, 2.674, 19.732], [1.792, 2.543, 17.563], [0.618, 1.982, 16.034], [8.105, 6.949, 15.919], [8.276, 3.591, 12.384], [5.638, 3.412, 14.574], [9.229, 8.406, 12.478], [9.34, 10.227, 13.001], [10.664, 9.396, 18.009], [5.786, 3.386, 18.128], [0.355, 8.244, 13.792], [7.764, 9.49, 16.141], [9.593, 4.193, 13.728], [1.417, 3.399, 14.85], [5.116, 8.418, 12.358], [5.952, 8.653, 19.504], [4.323, 7.191, 16.254], [6.415, 10.049, 13.908], [3.672, 7.276, 18.2]]}, "run_times": ["melt and quench of 2 cells with the learned potential PET-MAD, 64 runs (167 atoms): 2,199 to 6,487 s each on 4 vCPUs (AMD EPYC, Intel Xeon).", "r²SCAN relaxation, 127 runs (167 atoms): 126 to 1,233 s each on 16 vCPUs (AMD EPYC, Intel Xeon).", "HSE06 single point, 4 runs (167 atoms): 661 to 1,401 s each on 16 vCPUs (AMD EPYC, Intel Xeon)."]}